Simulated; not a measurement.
{"formula": "Ti4NbCo3", "space_group": "Pmmm", "property": "magnetic ground state among collinear orders", "method": {"name": "r²SCAN", "program": "dft", "known_error": "On metals of V to Ni other than oxides and halides in our tests, it told rightly whether a magnet has a net moment or is an antiferromagnet in 82 of 96, made strong magnets' net moments 14% too large on average, and gave moments to 13 of 22 that have no magnetic order. Its competing phases and elements may have used any of our builds. Put on one zero, their energies agreed within 0.13 meV per atom in nine of ten, but about one magnetic run in fifty ended in another state."}, "notes": ["The moments are spins alone, and a site's is that within a sphere whose radius is about 0.4 of its atom's shortest bond.", "A label such as Ti1 counts that element's sites, in the structure's order.", "The polarisation is averaged over about 0.1 eV.", "Moments that are too large can reverse the polarisation's sign, as they do in iron.", "r²SCAN puts the magnetic metals Cr, Fe and Co too low in energy beside many of their compounds, so one that has been made can seem unstable, most of all where that element is among its competing phases.", "In our tests r²SCAN made most magnetic metals' net moments too large, a few by over half. A weak moment can be several times too large, and even a large one may not be real."], "caution": "Some of these results are doubtful; see the notes after them.", "values": {"magnetic_order": "ferromagnetic", "kind_of_order_is_decided_in_this_method": true, "net_moment_μB_per_formula_unit": 1.53, "magnetisation_T": 0.16, "site_moments_μB": {"Ti1": -0.23, "Ti2": -0.38, "Ti3": -0.34, "Co1": 1.39, "Co2": 1.26}, "spin_polarisation_at_fermi_level_percent": 34, "list_of_orders": [{"order": "parallel spins", "energy_meV_per_magnetic_atom": 0}, {"order": "spins opposed in none of the Co1–Co2 pairs at 3.00 Å, none of the Co2–Co2 pairs at 4.18 Å and all at 4.58 Å", "energy_meV_per_magnetic_atom": 14.5}, {"order": "spins opposed in half of the Co1–Co2 pairs at 3.00 Å, all of the Co2–Co2 pairs at 4.18 Å and all at 4.58 Å", "energy_meV_per_magnetic_atom": 35}, {"order": "spins opposed in all of the Co1–Co2 pairs at 3.00 Å, none of the Co2–Co2 pairs at 4.18 Å and all at 4.58 Å", "energy_meV_per_magnetic_atom": 61}]}, "structure": {"cell": {"a": 3.022, "b": 4.308, "c": 8.757}, "sites": [["Ti", "1a", 0, 0, 0], ["Ti", "1c", 0, 0, 0.5], ["Ti", "2r", 0, 0.5, 0.2643], ["Nb", "1f", 0.5, 0.5, 0], ["Co", "1h", 0.5, 0.5, 0.5], ["Co", "2s", 0.5, 0, 0.2615]], "relaxed_in": "r²SCAN", "starting_structure": "a calculated one from the Alexandria database"}, "ground_state": {"method": "r²SCAN", "program": "dft", "energy_above_hull_meV_per_atom": 84}, "notes_on_the_results": {"notes": ["By their coarse meshes of k-points, the list's energies can be several meV off.", "The opposed moments on Ti are too small to count in the order's name, and over 0.5 μB they would make it ferrimagnetic.", "This is the lowest state found from 18 collinear starts. The list's distances and energies, per Co, are from rougher runs with fewer k-points, on the structure relaxed from parallel spins. With the two compared states relaxed and with the full k-points, the best other state lies 13.9 meV per Co higher. The list leaves out further states, from +38 up."]}}